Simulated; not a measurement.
{"formula": "Sc2Co5SiB2", "space_group": "P4/mbm", "property": "a calculation that gave no result", "of": {"calculation": "magnetocrystalline anisotropy", "settings": {"functional": "r2SCAN", "self-consistent": false}}, "method": {"name": "magnetocrystalline anisotropy, for the crystal as relaxed in r²SCAN", "program": "dft"}, "caution": "The crystal's structure or ground state is in some doubt; see the notes after the results.", "structure": {"cell": {"a": 8.634, "c": 2.883}, "sites": [["Sc", "4g", 0.176, 0.676, 0], ["Co", "2c", 0, 0.5, 0.5], ["Co", "8j", 0.0682, 0.2164, 0.5], ["Si", "2a", 0, 0, 0], ["B", "4g", 0.3788, 0.8788, 0]], "relaxed_in": "r²SCAN", "starting_structure": "a calculated one from the Alexandria database"}, "ground_state": {"method": "r²SCAN", "program": "dft", "energy_above_hull_meV_per_atom": 0, "magnetic_order": "ferromagnetic", "kind_of_order_is_decided_in_this_method": false}, "notes_on_the_results": {"notes": ["The anisotropy is not settled, since the spins' response to spin–orbit coupling could not be solved.", "The remaining notes are on the crystal's structure and ground state.", "The magnetic order is undecided, since the lowest states are too close to rank with confidence. DFT often gives a metal weak moments that the real one lacks, so this one's may not be real."]}, "run_times": {"this_calculation": ["r²SCAN single point with force-theorem magnetic anisotropy, stopped by an error (20 atoms, 162 k-points, spin-polarised): 67 s on 16 vCPUs (AMD EPYC)."]}}